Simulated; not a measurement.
{"material": "amorphous As₄₅Te₅₅", "nominal_atomic_percent": {"As": 45.0, "Te": 55.0}, "how_its_cells_were_made": "A learned potential (a NEP) cooled 6 melts of about 100 atoms (starting temperature 1200 K) at 0.7 K/ps, under 0.3 GPa, and another, PET-MAD, annealed them. VASP, in r²SCAN+rVV10 without spin, then relaxed each glass's atoms and volume at 0 K. The melts were cooled under a load, which was chosen to bring six trial glasses near their measured densities. So fast a quench leaves more disorder than a real glass has, and the composition may really crystallise or unmix.", "cell": "Number 1 of 6. One cell's values scatter about the glass's.", "atoms_in_the_cell": {"As": 44, "Te": 54}, "structure": {"method": "A learned potential's quench, last relaxed in r²SCAN+rVV10 by our DFT code.", "cubic_cell_side_angstrom": 14.586, "positions_angstrom": {"As": [[9.3, 11.45, 3.91], [1.3, 9.38, 3.66], [13.62, 3.82, 11.9], [9.21, 10.4, 12.62], [14.53, 7.49, 13.49], [1.01, 2.02, 4.82], [8.36, 3.91, 11.97], [9.5, 7.98, 3.54], [14.21, 12.81, 9.74], [11.21, 6.77, 12.68], [1.88, 7.32, 4.94], [7.86, 5.03, 9.16], [7.46, 10.38, 9.32], [12.62, 6.61, 0.18], [5.32, 11.78, 6.66], [6.28, 13.86, 5.69], [14.42, 3.78, 14.32], [1.33, 1.94, 13.67], [12.27, 2.17, 3.34], [6.29, 6.66, 8.04], [10.73, 13.53, 4.0], [11.46, 8.73, 0.84], [0.55, 0.15, 11.09], [3.61, 10.28, 3.38], [3.16, 11.53, 5.49], [9.36, 11.31, 6.38], [14.52, 3.07, 2.75], [6.73, 3.17, 2.8], [2.67, 12.12, 1.99], [1.79, 5.26, 13.91], [5.55, 1.08, 1.93], [11.44, 4.37, 4.29], [7.58, 9.63, 6.82], [6.36, 1.09, 14.14], [0.75, 5.63, 8.84], [6.46, 0.73, 9.63], [14.31, 3.39, 6.42], [13.98, 1.78, 8.29], [4.38, 5.49, 9.14], [1.03, 8.2, 1.49], [9.36, 0.22, 2.32], [3.5, 2.47, 1.69], [3.47, 3.2, 13.9], [1.25, 13.22, 12.98]], "Te": [[4.88, 3.77, 4.61], [11.24, 10.37, 9.59], [11.59, 5.25, 7.6], [6.82, 5.77, 5.48], [2.56, 7.44, 9.46], [7.8, 9.99, 0.21], [1.46, 3.83, 10.82], [8.27, 13.69, 14.31], [5.32, 6.64, 0.66], [11.99, 3.14, 9.38], [4.78, 12.54, 0.52], [10.74, 4.26, 13.12], [11.19, 1.6, 1.03], [2.57, 9.78, 0.03], [13.41, 6.88, 11.21], [7.69, 3.3, 14.49], [9.99, 6.68, 9.52], [8.05, 7.23, 14.52], [4.12, 7.76, 13.07], [13.2, 10.17, 14.1], [8.55, 1.86, 4.23], [4.96, 9.93, 9.85], [5.56, 5.63, 11.45], [8.06, 12.59, 11.66], [4.06, 12.56, 8.82], [2.39, 5.94, 1.82], [2.1, 4.32, 7.0], [7.93, 8.52, 11.15], [12.83, 12.97, 2.56], [8.8, 3.52, 7.23], [11.78, 12.57, 14.57], [8.45, 13.62, 7.15], [9.75, 5.53, 2.59], [6.93, 12.46, 3.53], [5.46, 8.02, 4.24], [1.56, 0.65, 1.4], [0.83, 11.15, 11.4], [12.3, 10.71, 7.07], [3.82, 13.81, 12.73], [4.06, 1.59, 10.46], [14.38, 7.48, 6.54], [9.43, 7.66, 6.2], [3.24, 0.76, 7.93], [3.8, 8.34, 6.49], [0.31, 9.9, 7.78], [11.97, 8.91, 3.41], [6.21, 2.38, 7.53], [14.57, 14.24, 5.4], [12.98, 1.13, 12.2], [11.71, 12.93, 10.55], [13.72, 5.5, 3.61], [12.28, 0.58, 6.72], [8.55, 1.46, 10.99], [3.14, 13.81, 4.1]]}}, "density": {"method": "The volume that VASP's r²SCAN+rVV10 gave after the learned potential's quench.", "known_error": "It was about 4% under the measured density in 32 chalcogenide glasses and films.", "g_per_cm3": 5.45}, "thermal_conductivity": {"method": "Calculated by the harmonic theory of Allen and Feldman, in r²SCAN+rVV10 without spin, by our plane-wave PAW DFT code. That relaxed the cell's atoms again at its volume, to 0.003 eV/Å, and found its force constants by perturbation theory, at 300 eV and Γ. They were interpolated to 4×4×4 wavevectors. The long-ranged forces of the Born charges are left out in this cell, where the filled and empty levels at that k-point, which may be a defect's, lie within 0.5 eV, and the levels there are smeared by 0.05 eV. A mode's diffusivity sums its couplings to the others by the heat flux, and we gave that sum's delta function a Gaussian's standard deviation of 0.31 meV, which is four spacings of the lower half of the modes. The modes have Bose–Einstein statistics, and the structure is frozen at every temperature. Anharmonicity, the long free paths of sound waves, any electrons' heat and a film's interfaces are left out.", "known_error": "It usually reads low, and it failed its check on changes. For about 35 chalcogenide glasses and films at room temperature, it gave a median of about 0.75 of the measured value, and 0.6 to 1.15 for eight in ten. Most bulk selenides read about 0.7, as did Ge₂Sb₂Te₅, the best-measured film, while one laboratory's films and two Te-rich glasses mostly read high. It followed the changes among bulk Ge–Ga–Se glasses, but among like tellurides it did worse than assuming none. Other temperatures are unchecked, and many such glasses soften or crystallise below 600 K.", "at_300_k_w_per_m_k": 0.147, "along_x_y_and_z_at_300_k_w_per_m_k": [0.139, 0.156, 0.145], "by_temperature_w_per_m_k": {"100 K": 0.137, "150 K": 0.143, "200 K": 0.145, "250 K": 0.146, "300 K": 0.147, "400 K": 0.147, "500 K": 0.148, "600 K": 0.148}}, "run_times": ["r²SCAN+rVV10 relaxation, perturbation theory and Allen–Feldman sums in our DFT code (98 atoms): 3,274 s on 16 vCPUs (Intel Xeon)."]}